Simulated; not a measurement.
{"material": "amorphous SiO₂/largely crystalline HfO₂ with an oxide layer of 75% Lu and 25% Zr", "family": "dipole layers between amorphous silica and largely crystalline hafnia", "design": {"dopant": "Lu", "codopant": "Zr", "share": 25}, "added_cations_1e14_per_cm2": {"Lu": 5.44, "Zr": 1.81}, "method": "Learned potentials made this structure. NEP89 quenched the two films, and PET-MAD relaxed them, and then, with every mass set to 25 u, melted the middle of the stack at 5000 K, held it at 3200 K for 4.5 ps, cooled it to 1400 K in 9 ps and then to 100 K, and relaxed it. r²SCAN at 500 eV (PAW, Γ point, dipole correction) then relaxed it for up to 12 steps, towards 0.12 eV/Å. Atoms tagged 0 stayed where the potentials put them, and those tagged 2 moved as one body. The undoped stacks' and crystalline oxides' values were calculated beforehand in the DFT code, with the same PAW files. A threshold shift is the vacuum step of a blank, which is the same stack with a layer of HfO₂, less this stack's.", "check_against_measurements": "This method missed its check: for six elements, differences between mean shifts were 0.32 V off, where 0.25 was allowed and predicting no change gives 0.44. That supports a large change's direction, and not its size. The other quantities are unchecked. No measured shift was compared for Lu. No measured shift was compared for Zr.", "limits": "There is no silicon channel, gate metal or fixed charge, and the layer was put at the interface by hand. The potentials have no explicit long-range electrostatics. PET-MAD's energies favour large dipoles more than r²SCAN's do, so it probably exaggerates differences between layers. The slab's free faces can set its gap. The melt's height is fixed by an assumed volume for each oxide, which the added thickness mostly repeats.", "note": "This is one small glass. Its step scatters from glass to glass by 0.6 to 1.2 V, depending on the layer, so only the mean of many is a prediction. A state's shares are as the DFT code divides it among the atoms, and another division would give other shares.", "zero_of_the_shifts": "The blank only adds HfO₂ to HfO₂, which should shift nothing, yet its vacuum step lies 0.26 ± 0.05 V from that of the stack with no layer, for an unknown cause. So the zero of these shifts is unsure by about that much, and those from the blank were mostly more negative than the measured ones. This layer's mean shift is negative from the blank and positive from the stack with no layer, so the calculation doesn't show which way it moves a threshold.", "threshold_shift_of_all_cells_V": {"mean": -0.255, "standard_error": 0.071, "cells": 127, "mean_from_the_stack_with_no_layer": 0.009}, "r2SCAN": {"vacuum_step_hafnia_less_silica_eV": -1.96, "slab_gap_eV": 3.737, "highest_filled_state_shares": {"O": 0.93, "Si": 0.04, "Hf": 0.0, "Lu": 0.03, "Zr": 0.0}, "lowest_empty_state_shares": {"O": 0.39, "Si": 0.0, "Hf": 0.61, "Lu": 0.0, "Zr": 0.0}, "threshold_shift_V": 0.342, "largest_force_left_eV_per_angstrom": 0.098, "dopants": {"Lu": {"effective_coordination_number": 5.48, "oxygen_bond_angstrom": 2.222, "share_of_its_oxygens_on_Si": 0.5, "share_of_its_oxygens_on_Hf": 0.67}, "Zr": {"effective_coordination_number": 5.48, "oxygen_bond_angstrom": 2.1, "share_of_its_oxygens_on_Si": 0.25, "share_of_its_oxygens_on_Hf": 0.83}}, "Si_O_Si_bridges": 39, "oxygens_on_one_Si": 18, "O_O_bonds": 0}, "structure_from_the_learned_potentials": {"cell_angstrom": [10.5, 10.5, 29.0], "elements": "O O O O O O Si Si O Si Si O Si Si O O O Si O O O O O Si O Si O O O O O O Si O O Si Si Si O Si O O O O Si O O O Si O O Si Si Si O Si O O O Si O Si O O O Si O O O Si O O O Hf O Hf O O Hf O O O O O Hf Hf O O O O O O Hf O Hf O O O O Hf O O O O O O Hf Hf Hf Hf O O Hf O O O Hf Hf O O O Hf O O O Hf Hf Hf O Hf O O O Hf Hf O O Hf O O O O O Hf Lu Zr O O Lu O O O O O O Lu O Lu Lu O O Zr O O Lu", "tags": "010010110101110000001111100001100101110110010101000011100010001111111111211221122212122212112112111122211112121122222122212122222121121112112111111111111111111111111", "positions_angstrom": [[6.141, 8.973, 7.297], [8.802, 6.298, 11.261], [9.391, 1.949, 9.056], [10.166, 5.298, 6.25], [1.06, 7.811, 9.843], [6.963, 2.756, 8.409], [8.354, 3.204, 9.155], [8.694, 0.69, 12.673], [1.742, 6.793, 5.478], [4.398, 8.764, 10.48], [8.683, 5.002, 6.857], [9.065, 0.282, 11.149], [7.865, 5.049, 11.415], [3.507, 1.522, 14.62], [5.403, 3.307, 6.451], [3.148, 7.397, 7.655], [1.824, 9.548, 7.98], [3.17, 6.574, 6.251], [3.683, 3.306, 8.429], [4.172, 9.455, 9.046], [5.214, 9.851, 11.316], [7.438, 2.983, 14.907], [7.64, 4.471, 12.944], [3.792, 3.47, 10.117], [5.165, 7.408, 10.117], [0.199, 6.823, 6.001], [8.494, 9.266, 6.573], [4.538, 7.1, 5.522], [6.724, 8.22, 5.001], [4.983, 2.772, 10.953], [1.047, 3.945, 13.129], [7.877, 6.436, 6.635], [0.592, 8.653, 8.567], [2.431, 3.112, 10.986], [10.077, 9.801, 9.05], [9.047, 0.41, 9.536], [1.562, 7.712, 11.36], [6.202, 9.715, 12.599], [7.638, 0.006, 8.811], [3.496, 5.439, 14.444], [2.991, 2.379, 15.923], [3.407, 5.007, 6.502], [8.854, 4.558, 8.43], [1.534, 6.11, 11.71], [5.357, 8.448, 5.94], [3.615, 4.259, 13.294], [4.016, 9.436, 6.282], [2.537, 1.848, 13.325], [8.147, 7.855, 5.791], [7.968, 3.675, 6.171], [6.979, 1.038, 6.463], [7.304, 10.127, 7.284], [2.434, 3.258, 12.591], [5.21, 5.83, 9.889], [7.008, 0.738, 12.653], [4.506, 4.257, 7.418], [0.11, 7.644, 7.403], [5.345, 5.358, 8.331], [7.186, 0.594, 16.064], [3.329, 9.028, 7.73], [9.567, 7.525, 5.023], [6.842, 2.643, 6.799], [8.215, 3.579, 10.709], [5.29, 9.445, 13.886], [4.997, 1.833, 14.218], [7.026, 2.181, 16.256], [3.852, 5.1, 10.348], [2.832, 0.072, 15.021], [6.383, 5.303, 10.826], [0.965, 5.592, 13.129], [9.087, 10.108, 13.825], [0.666, 8.386, 12.495], [10.323, 3.548, 23.997], [3.321, 9.227, 18.156], [1.853, 7.939, 18.728], [10.321, 10.238, 22.471], [5.072, 9.12, 22.184], [6.929, 8.264, 16.809], [6.775, 4.042, 18.351], [5.071, 6.398, 21.985], [5.072, 3.868, 22.175], [6.819, 3.548, 23.994], [3.604, 2.528, 19.245], [8.571, 9.123, 22.179], [5.009, 1.214, 19.861], [6.821, 4.986, 22.465], [10.324, 6.354, 23.937], [10.319, 1.104, 23.948], [6.799, 5.108, 20.266], [1.57, 9.118, 22.18], [8.64, 5.043, 18.391], [10.339, 10.482, 20.253], [1.57, 7.646, 23.568], [1.652, 10.435, 18.13], [1.458, 6.235, 19.8], [8.572, 3.873, 22.183], [10.231, 9.817, 16.568], [9.272, 7.53, 18.0], [6.758, 2.398, 19.682], [3.158, 3.658, 17.56], [5.079, 1.147, 21.988], [8.571, 6.4, 21.982], [3.318, 8.794, 23.999], [8.477, 10.126, 18.492], [3.301, 5.596, 20.386], [3.353, 10.47, 20.286], [6.671, 9.14, 18.612], [1.571, 2.399, 23.573], [8.765, 6.473, 19.873], [5.071, 7.647, 23.571], [10.341, 7.707, 20.182], [10.334, 5.16, 20.383], [10.324, 4.984, 22.465], [3.322, 6.351, 23.941], [1.576, 6.395, 21.983], [10.32, 8.795, 23.996], [3.321, 10.232, 22.47], [8.455, 6.437, 16.534], [6.821, 6.354, 23.94], [6.822, 8.796, 23.997], [8.572, 1.153, 21.988], [10.48, 9.12, 18.668], [1.573, 3.866, 22.179], [7.324, 8.639, 12.355], [3.323, 3.545, 23.996], [3.322, 4.984, 22.466], [8.57, 7.65, 23.567], [5.073, 2.4, 23.57], [3.324, 1.103, 23.94], [8.493, 1.206, 19.834], [1.567, 1.146, 21.99], [10.252, 2.522, 15.733], [1.602, 4.93, 18.185], [6.822, 10.238, 22.472], [9.233, 3.722, 14.237], [4.772, 7.813, 18.661], [7.002, 7.591, 19.823], [8.572, 2.4, 23.574], [9.943, 2.463, 19.385], [8.692, 7.668, 14.98], [6.826, 1.106, 23.948], [3.573, 8.381, 16.386], [8.15, 2.685, 17.421], [5.164, 6.308, 19.93], [5.025, 6.695, 16.588], [10.148, 3.587, 17.559], [9.945, 5.72, 13.563], [3.095, 8.366, 11.458], [1.152, 0.983, 16.196], [6.76, 5.461, 16.671], [9.598, 4.907, 15.988], [9.274, 2.127, 13.029], [2.033, 6.174, 14.242], [3.652, 4.986, 15.996], [4.548, 6.665, 14.391], [1.545, 1.454, 19.75], [4.871, 5.025, 18.364], [9.12, 7.724, 12.811], [6.121, 2.776, 12.746], [6.722, 10.418, 20.361], [5.071, 10.415, 18.273], [8.458, 9.58, 15.718], [5.716, 2.775, 17.053], [1.397, 2.49, 17.784], [3.473, 8.645, 14.255]]}, "structure_after_r2SCAN": {"cell_angstrom": [10.5, 10.5, 29.0], "elements": "O O O O O O Si Si O Si Si O Si Si O O O Si O O O O O Si O Si O O O O O O Si O O Si Si Si O Si O O O O Si O O O Si O O Si Si Si O Si O O O Si O Si O O O Si O O O Si O O O Hf O Hf O O Hf O O O O O Hf Hf O O O O O O Hf O Hf O O O O Hf O O O O O O Hf Hf Hf Hf O O Hf O O O Hf Hf O O O Hf O O O Hf Hf Hf O Hf O O O Hf Hf O O Hf O O O O O Hf Lu Zr O O Lu O O O O O O Lu O Lu Lu O O Zr O O Lu", "tags": "010010110101110000001111100001100101110110010101000011100010001111111111211221122212122212112112111122211112121122222122212122222121121112112111111111111111111111111", "positions_angstrom": [[6.141, 8.973, 7.297], [8.708, 6.29, 11.228], [9.391, 1.949, 9.056], [10.166, 5.298, 6.25], [1.032, 7.803, 9.842], [6.963, 2.756, 8.409], [8.354, 3.204, 9.15], [8.604, 0.607, 12.655], [1.742, 6.793, 5.478], [4.383, 8.732, 10.463], [8.683, 5.002, 6.857], [8.987, 0.204, 11.135], [7.788, 5.027, 11.402], [3.345, 1.398, 14.5], [5.403, 3.307, 6.451], [3.148, 7.397, 7.655], [1.824, 9.548, 7.98], [3.17, 6.574, 6.251], [3.683, 3.306, 8.429], [4.172, 9.455, 9.046], [5.176, 9.825, 11.304], [7.284, 2.867, 14.787], [7.549, 4.444, 12.927], [3.729, 3.458, 10.09], [5.161, 7.389, 10.102], [0.199, 6.823, 6.001], [8.494, 9.266, 6.573], [4.538, 7.1, 5.522], [6.724, 8.22, 5.001], [4.881, 2.732, 10.943], [0.938, 3.846, 13.022], [7.877, 6.436, 6.635], [0.592, 8.653, 8.567], [2.329, 3.082, 10.874], [10.077, 9.801, 9.05], [9.041, 0.405, 9.53], [1.547, 7.637, 11.34], [6.099, 9.656, 12.628], [7.638, 0.006, 8.811], [3.368, 5.32, 14.335], [2.774, 2.255, 15.78], [3.407, 5.007, 6.502], [8.854, 4.558, 8.43], [1.451, 6.026, 11.622], [5.357, 8.448, 5.94], [3.5, 4.142, 13.196], [4.016, 9.436, 6.282], [2.424, 1.729, 13.17], [8.147, 7.855, 5.791], [7.968, 3.675, 6.171], [6.979, 1.038, 6.463], [7.304, 10.127, 7.284], [2.324, 3.16, 12.478], [5.161, 5.811, 9.884], [6.923, 0.662, 12.676], [4.506, 4.257, 7.418], [0.11, 7.644, 7.403], [5.345, 5.358, 8.331], [6.981, 0.444, 15.89], [3.329, 9.028, 7.73], [9.567, 7.525, 5.023], [6.842, 2.643, 6.799], [8.18, 3.577, 10.698], [5.108, 9.368, 13.85], [4.847, 1.726, 14.16], [6.822, 2.026, 16.095], [3.792, 5.091, 10.327], [2.651, -0.048, 14.881], [6.297, 5.253, 10.845], [0.856, 5.492, 13.024], [9.039, 10.038, 13.807], [0.714, 8.294, 12.541], [10.085, 3.338, 23.844], [3.105, 9.048, 17.999], [1.627, 7.771, 18.605], [10.083, 10.028, 22.319], [4.834, 8.91, 22.032], [6.71, 8.081, 16.684], [6.564, 3.86, 18.205], [4.833, 6.188, 21.832], [4.834, 3.659, 22.022], [6.582, 3.339, 23.842], [3.4, 2.339, 19.089], [8.333, 8.914, 22.026], [4.782, 1.019, 19.708], [6.584, 4.777, 22.312], [10.086, 6.144, 23.784], [10.081, 0.895, 23.796], [6.555, 4.892, 20.129], [1.333, 8.909, 22.027], [8.42, 4.857, 18.265], [10.102, 10.278, 20.103], [1.333, 7.436, 23.416], [1.46, 10.272, 17.996], [1.238, 6.05, 19.647], [8.334, 3.664, 22.03], [10.057, 9.634, 16.477], [9.058, 7.353, 17.881], [6.534, 2.188, 19.53], [2.954, 3.506, 17.411], [4.841, 0.938, 21.835], [8.334, 6.191, 21.83], [3.081, 8.584, 23.846], [8.227, 9.952, 18.308], [3.067, 5.383, 20.238], [3.133, 10.281, 20.153], [6.434, 8.941, 18.488], [1.334, 2.19, 23.421], [8.547, 6.285, 19.734], [4.833, 7.438, 23.419], [10.113, 7.518, 20.06], [10.119, 4.965, 20.229], [10.086, 4.775, 22.313], [3.084, 6.142, 23.788], [1.338, 6.186, 21.83], [10.082, 8.586, 23.843], [3.084, 10.023, 22.318], [8.257, 6.278, 16.405], [6.583, 6.145, 23.787], [6.584, 8.587, 23.845], [8.335, 0.943, 21.835], [10.288, 8.928, 18.539], [1.336, 3.656, 22.026], [7.224, 8.571, 12.443], [3.085, 3.336, 23.843], [3.085, 4.774, 22.313], [8.333, 7.441, 23.414], [4.835, 2.191, 23.417], [3.086, 0.894, 23.787], [8.263, 1.01, 19.669], [1.33, 0.936, 21.838], [10.062, 2.377, 15.629], [1.392, 4.779, 18.03], [6.584, 10.029, 22.32], [9.105, 3.639, 14.145], [4.538, 7.64, 18.547], [6.773, 7.37, 19.67], [8.334, 2.19, 23.421], [9.725, 2.253, 19.253], [8.547, 7.547, 14.899], [6.588, 0.896, 23.795], [3.353, 8.224, 16.245], [7.94, 2.507, 17.285], [4.933, 6.102, 19.782], [4.86, 6.564, 16.464], [9.934, 3.406, 17.44], [9.852, 5.646, 13.485], [3.086, 8.272, 11.438], [0.953, 0.811, 16.06], [6.567, 5.291, 16.545], [9.443, 4.776, 15.895], [9.181, 2.058, 12.951], [1.913, 6.057, 14.15], [3.486, 4.849, 15.881], [4.421, 6.54, 14.276], [1.336, 1.27, 19.6], [4.655, 4.843, 18.219], [9.078, 7.693, 12.777], [6.013, 2.725, 12.734], [6.494, 10.202, 20.215], [4.851, 10.23, 18.125], [8.27, 9.436, 15.652], [5.512, 2.607, 16.904], [1.194, 2.331, 17.661], [3.276, 8.52, 14.099]]}, "run_times": ["melt and quench of 2 cells with the learned potential PET-MAD, 64 runs (165 atoms): 2,137 to 4,841 s each on 4 vCPUs (AMD EPYC, Intel Xeon).", "r²SCAN relaxation, 127 runs (165 atoms): 140 to 736 s each on 16 vCPUs (AMD EPYC, Intel Xeon).", "HSE06 single point, 4 runs (165 atoms): 404 to 910 s each on 16 vCPUs (AMD EPYC, Intel Xeon)."]}